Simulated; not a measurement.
{"formula": "Ca6CuAg3", "space_group": "P2_1/m", "property": "electric field gradients and quadrupole couplings", "method": {"name": "r²SCAN", "program": "dft", "known_error": "In our tests on 74 crystals, 83 quadrupole couplings of various elements lay typically 10% from the measured ones, and within 25% four times in five, though small ones can be far off."}, "notes": ["The gradients are for atoms at rest. Vzz is the tensor's principal value of largest size. A coupling is the size of eQVzz/h, for the isotope's tabulated quadrupole moment Q (Stone, IAEA, INDC(NDS)-0833, 2021). A site's number counts its element's sites in the structure's order."], "caution": "Some of these results are doubtful; see the notes after them.", "values": {"sites": {"Ca1": {"Vzz_1e21_V_per_m2": 0.44, "asymmetry": 0.27, "isotope": "43Ca", "quadrupole_coupling_size_MHz": 0.436, "highest_NQR_line_MHz": 0.093}, "Ca2": {"Vzz_1e21_V_per_m2": -1.02, "asymmetry": 0.17, "isotope": "43Ca", "quadrupole_coupling_size_MHz": 1.01, "highest_NQR_line_MHz": 0.216}, "Ca3": {"Vzz_1e21_V_per_m2": 1.81, "asymmetry": 0.38, "isotope": "43Ca", "quadrupole_coupling_size_MHz": 1.78, "highest_NQR_line_MHz": 0.376}, "Ca4": {"Vzz_1e21_V_per_m2": 1.13, "asymmetry": 0.38, "isotope": "43Ca", "quadrupole_coupling_size_MHz": 1.11, "highest_NQR_line_MHz": 0.234}, "Ca5": {"Vzz_1e21_V_per_m2": -1.51, "asymmetry": 0.29, "isotope": "43Ca", "quadrupole_coupling_size_MHz": 1.49, "highest_NQR_line_MHz": 0.316}, "Ca6": {"Vzz_1e21_V_per_m2": 1.74, "asymmetry": 0.16, "isotope": "43Ca", "quadrupole_coupling_size_MHz": 1.72, "highest_NQR_line_MHz": 0.368}, "Cu": {"Vzz_1e21_V_per_m2": -1.69, "asymmetry": 0.91, "Vzz_axis": "towards a neighbouring Ag", "isotope": "63Cu", "quadrupole_coupling_size_MHz": 9.0, "highest_NQR_line_MHz": 5.08}, "Ag1": {"Vzz_1e21_V_per_m2": -4.96, "asymmetry": 0.52}, "Ag2": {"Vzz_1e21_V_per_m2": 7.14, "asymmetry": 0.66}, "Ag3": {"Vzz_1e21_V_per_m2": -3.97, "asymmetry": 0.35}}}, "structure": {"cell": {"a": 11.202, "b": 4.217, "c": 13.564, "beta": 111.32}, "sites": [["Ca", "2e", 0.0191, 0.25, 0.3835], ["Ca", "2e", 0.0735, 0.25, 0.9036], ["Ca", "2e", 0.4045, 0.25, 0.5783], ["Ca", "2e", 0.6546, 0.25, 0.8952], ["Ca", "2e", 0.66, 0.25, 0.2078], ["Ca", "2e", 0.7435, 0.25, 0.6725], ["Cu", "2e", 0.4163, 0.25, 0.2794], ["Ag", "2e", 0.1561, 0.25, 0.1569], ["Ag", "2e", 0.4093, 0.25, 0.9676], ["Ag", "2e", 0.803, 0.25, 0.4644]], "relaxed_in": "r²SCAN", "starting_structure": "a calculated one from the Alexandria database"}, "ground_state": {"method": "r²SCAN", "program": "dft", "energy_above_hull_meV_per_atom": 80, "magnetic_order": "none"}, "notes_on_the_results": {"notes": ["By Löwdin's projections, Cu's d orbitals hold 9.79 electrons, and dxy + dx²−y² − (dxz + dyz)/2 − dz² is 0.00, with z along the axis of Vzz. These counts move charge from anions to cations, so they compare only between sites with like neighbours, and to about 0.03 electron. A positive imbalance makes Vzz more positive, but uneven p orbitals, which aren't counted, often outweigh it.", "At Ca1, Ca2, Ca3, Ca4, Ca5, Ca6, Ag1, Ag2 and Ag3, a coarser mesh of k-points may change the gradient by up to a quarter, or by 0.04 × 10²¹ V/m² where it is small.", "Where the asymmetry is near 1, Vzz's sign and axis say little."]}, "run_times": {"this_property": ["r²SCAN single point with electric field gradients, 2 runs (20 atoms): 34 s (144 k-points) and 60 s (320 k-points) on 16 vCPUs (Intel Xeon).", "r²SCAN single point (20 atoms, 144 k-points): 46 s on 16 vCPUs (Intel Xeon).", "Together these used 37 vCPU-minutes."]}}